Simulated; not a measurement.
{"formula": "SrAu2(SO4)4", "space_group": "C2/c", "property": "surface energy and band edges", "of": {"face": "(1 1 -1)", "terminations": ["Au, with O at 0.35 Å beneath it as cut", "O, with SrO3 at 0.52 Å beneath it as cut"]}, "method": {"name": "r²SCAN on a slab", "program": "dft"}, "notes": ["The cut breaks 6.1 Sr–O (2.50 to 2.66 Å) and 2.0 Au–O (2.00 to 2.01 Å) bonds per nm², for the two new faces together.", "The slab's two sides differ, so its energy and stress are their means, and any pair of numbers is in the order of the terminations.", "The slab is bare and stoichiometric. A learned potential (PET-OMat) chose its cut.", "The values leave out spin–orbit coupling.", "The remaining notes are on the crystal's structure and ground state.", "In our tests on compounds of Rh, Ir, Pd, Pt or Au with oxygen or a halogen, the gap in r²SCAN was typically 30 to 50% narrower than HSE06's, which may itself be too wide."], "caution": "Some of these results are doubtful; see the notes after them.", "structure": {"cell": {"a": 9.8, "b": 15.754, "c": 10.566, "beta": 115.29}, "sites": [["Sr", "4e", 0, 0.371, 0.25], ["Au", "4a", 0, 0, 0], ["Au", "4c", 0.25, 0.25, 0], ["S", "8f", 0.0672, 0.1948, 0.5337], ["S", "8f", 0.2056, 0.4436, 1.005], ["O", "8f", 0.0068, 0.1186, 0.4348], ["O", "8f", 0.0365, 0.2116, 0.8944], ["O", "8f", 0.0584, 0.2643, 0.4418], ["O", "8f", 0.1267, 0.0386, 0.9037], ["O", "8f", 0.1404, 0.428, 0.1013], ["O", "8f", 0.1439, 0.4886, 0.4053], ["O", "8f", 0.1928, 0.3653, 0.9143], ["O", "8f", 0.2119, 0.1768, 0.6465]], "relaxed_in": "r²SCAN", "starting_structure": "a calculated one from the Materials Project", "slab": {"atoms": 138, "thickness_A": 22.6, "surface_cell": {"a": 9.28, "b": 10.92, "gamma": 75.2}}}, "values": {"mean_surface_energy_J_per_m2": null, "ionisation_energy_eV": null, "electron_affinity_eV": null}, "ground_state": {"method": "r²SCAN", "program": "dft", "energy_above_hull_meV_per_atom": 0, "magnetic_order": "none"}, "notes_on_the_results": {"notes": ["As cut, the slab has an electric field inside, from a polar cut or from charge that passes between its sides, and it wasn't relaxed. Another termination of this face needn't have one. Such a field tilts a slab's levels, and makes its energy depend on its thickness. So its figures are unreliable, and none is given as a value."], "on_the_method": {"known_error": "None applies, since it gives no value."}}, "run_times": {"this_property": ["The learned potential PET-OMat, first guess at the structure, which DFT may not use (46 atoms): 22 s on 4 vCPUs (AMD EPYC).", "The learned potential PET-OMat, screening and relaxations of candidate slabs, 8 runs: from 8 s (at most 128 atoms) to 15 min (at most 200 atoms, 8 faces) on 16 vCPUs, summing to 51 min.", "r²SCAN single point, 28 runs: from 15 s (46 atoms, 3×3×3 k-mesh) to 12 min (184 atoms, 24 k-points, cell with vacuum) on 16 vCPUs (AMD EPYC), summing to 95 min.", "r²SCAN single point (230 atoms, 24 k-points, cell with vacuum): 8.7 min on 32 vCPUs (AMD EPYC).", "r²SCAN relaxation in a fixed cell, 2 runs (cell with vacuum): 3.2 min (92 atoms, 4 k-points, 11 steps) and 13 min (138 atoms, 6 k-points, 23 steps) on 16 vCPUs (AMD EPYC).", "r²SCAN single point with band energies, 3 runs: from 12 s (46 atoms, 20 k-points, bands at 1 k-point) to 6.4 min (138 atoms, 9 k-points, bands at 14 k-points, cell with vacuum) on 16 vCPUs (AMD EPYC), summing to 6.8 min.", "HSE06 single point with band energies (46 atoms, 20 k-points, bands at 1 k-point): 35 s on 32 vCPUs (AMD EPYC).", "Together these used 50 vCPU-hours.", "These runs were for 7 cuts of its faces together."]}}